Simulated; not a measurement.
{"formula": "Sr8Mg3FeMo4O24", "space_group": "C2/m", "property": "orbital make-up of the electronic states", "method": {"name": "r²SCAN+U (U = 2.5 eV on Fe and 2.7 eV on Mo), with Löwdin's projections of the states", "program": "our DFT code", "known_error": "In our tests on eleven compounds of Cr to Ni, VASP's U, which acts on other orbitals than our DFT code's, gave the d states 1 to 9 points more of the valence edge, in one made the lowest empty state another band's, and moved the d states' centre up by up to 0.4 eV and the anion's p down by up to 0.6 in the five where those were compared, while another choice of orbitals often changes a share by 10 to 60% of itself."}, "notes": ["Our DFT code projects the states on free atoms' orbitals, made orthogonal by Löwdin's method, and our own script averages over energy, so counts and shares are approximate.", "A shell's centre is the mean energy of the middle 80% of its filled states, over all its element's atoms, and its marks are the means around their 10% and 90% points. Its count includes its share of the bonds, so a formally empty shell has one too.", "What a shell has below the lowest energy that is counted, as in the 2s bands of N, O and F, is left out, so its count can be short.", "Energies are from the valence-band top, and states are counted down to −12 eV. A shell may have gaps between its marks, so its centre is a mean and needn't be a level. Weight in a distant band can pull a mark far out, and the centre too.", "The U lowers the filled states of the shell that it acts on and raises the empty ones, so these figures depend on its size.", "The shares of the highest filled and the lowest empty state are means over any states that are degenerate with them. Those within 0.3 eV can differ, since a flatter band nearby can outweigh that state.", "The rest of the states lies in shells that aren't named, such as most elements' outer s, or in no orbital, as between the atoms. Most metals' empty p shells aren't projected on, so their neighbours' counts and shares take in part of that weight.", "The empty d shell of Sr is projected on for the shares, and not for the counts.", "The d shell of Sr is wide enough to take in part of the neighbours' states, so its weight in the filled states can be too high.", "The remaining notes are on the crystal's structure and ground state.", "The crystal's structure is within 0.1 Å of space group I4/m.", "In our tests on oxides, the gap in r²SCAN with a U missed measured ones by 0.5 eV on average, and was about as often too wide as too narrow.", "r²SCAN+U can choose the wrong magnetic order, or give one to a crystal that really has none.", "With a U, an order of the d orbitals can distort a crystal far more than it really does."], "caution": "The crystal's structure or ground state is in some doubt; see the notes after the results.", "structure": {"cell": {"a": 11.112, "b": 15.984, "c": 7.847, "beta": 134.85}, "sites": [["Sr", "8j", 0.2486, 0.126, 0.4982], ["Sr", "8j", 0.2488, 0.1258, 0.9978], ["Mg", "2a", 0, 0, 0], ["Mg", "4h", 0, 0.2503, 0.5], ["Fe", "2b", 0, 0.5, 0], ["Mo", "2c", 0, 0, 0.5], ["Mo", "2d", 0, 0.5, 0.5], ["Mo", "4g", 0, 0.2496, 0], ["O", "4g", 0, 0.1291, 0], ["O", "4g", 0, 0.369, 0], ["O", "4h", 0, 0.121, 0.5], ["O", "4h", 0, 0.3803, 0.5], ["O", "4i", 0.0404, 0, 0.7808], ["O", "4i", 0.2387, 0, 0.6967], ["O", "4i", 0.2605, 0, 0.2998], ["O", "4i", 0.46, 0, 0.2182], ["O", "8j", 0.0344, 0.2501, 0.2753], ["O", "8j", 0.2412, 0.2486, 0.2066]], "relaxed_in": "r²SCAN+U (U = 2.5 eV on Fe and 2.7 eV on Mo)", "starting_structure": "a calculated one from the Materials Project"}, "values": {"filled_shells": {"Fe 3d": {"electrons_per_atom": 6.1, "centre_eV": -4.0, "lower_mark_eV": -6.7, "upper_mark_eV": -0.5}, "Mo 4d": {"electrons_per_atom": 3.3, "centre_eV": -5.97, "lower_mark_eV": -6.8, "upper_mark_eV": -4.8}, "O 2p": {"electrons_per_atom": 5.1, "centre_eV": -3.86, "lower_mark_eV": -6.3, "upper_mark_eV": -2.2}}, "shares_within_0.3_eV_of_the_valence_band_top_percent": {"Fe 3d": 71, "O 2p": 14, "Mo 4d": 12, "Sr 4d": 1, "the rest": 1}, "shares_within_0.3_eV_of_the_conduction_band_bottom_percent": {"Mo 4d": 61, "O 2p": 24, "Sr 4d": 6, "Fe 3d": 3, "the rest": 5}, "shares_of_the_highest_filled_state_percent": {"Fe 3d": 72, "O 2p": 15, "Mo 4d": 11, "Sr 4d": 1, "the rest": 1}, "shares_of_the_lowest_empty_state_percent": {"Mo 4d": 66, "O 2p": 17, "Sr 4d": 9, "Fe 3d": 3, "the rest": 5}}, "ground_state": {"method": "r²SCAN+U", "program": "our DFT code", "energy_above_hull_meV_per_atom": 3, "magnetic_order": "antiferromagnetic"}, "notes_on_the_results": {"notes": ["The remaining notes are on the crystal's structure and ground state.", "The crystal's relaxation began in space group I4/m with 40 atoms in the primitive cell, and didn't keep that symmetry.", "The electrons with a U may settle in several states, and this is the lowest that a search found in this cell."]}, "run_times": {"this_property": ["Our DFT code, r²SCAN+U single point with density of states, 2 runs (80 atoms, 48 k-points, 180-point k-mesh for the density of states, spin-polarised): 11 to 17 min each on 16 vCPUs (AMD EPYC).", "Of these, the runs added for the analysis of the shells (methods run: r²SCAN+U) used 4.5 vCPU-hours.", "Of these, the runs added for the analysis of the band edges (methods run: r²SCAN+U) used 3.0 vCPU-hours.", "A calculation may also rest on runs that weren't added for it."]}}